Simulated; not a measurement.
{"formula": "Gd2Be2GeSi", "space_group": "P-6m2", "property": "Bader charges", "method": {"name": "r²SCAN, with Bader's analysis of the density", "program": "our DFT code", "known_error": "In our tests on over 100 crystals, our DFT code's and VASP's mean charges of an element differed by 0.01 e in the median, and by about 0.3 e at most, in perchlorates, where our DFT code's match a calculation with all the electrons."}, "notes": ["A Bader charge is not an oxidation state: in a salt it's usually smaller, and in an alloy it also counts how the atoms share the space.", "Our own script averages the atoms' charges, and gives any maximum of the density on a bond between two like atoms of a non-metal or metalloid to those atoms.", "Electrons between the atoms, as in an electride, count as an atom's unless the density has a maximum there.", "The remaining notes are on the crystal's structure and ground state.", "r²SCAN can choose the wrong magnetic order in a metal."], "structure": {"cell": {"a": 3.916, "c": 8.22}, "sites": [["Gd", "2g", 0, 0, 0.2472], ["Be", "1c", "1/3", "2/3", 0], ["Be", "1f", "2/3", "1/3", 0.5], ["Ge", "1d", "1/3", "2/3", 0.5], ["Si", "1e", "2/3", "1/3", 0]], "relaxed_in": "r²SCAN", "starting_structure": "a calculated one from the Open Quantum Materials Database"}, "values": {"mean_charges_e": {"Gd": 1.48, "Be": 1.22, "Ge": -2.66, "Si": -2.72}, "mean_basin_volumes_Å3": {"Gd": 18.2, "Be": 4.7, "Ge": 31.8, "Si": 31.5}}, "ground_state": {"method": "r²SCAN", "program": "our DFT code", "energy_above_hull_meV_per_atom": 0, "magnetic_order": "ferromagnetic"}, "run_times": {"this_property": ["Our DFT code, r²SCAN single point with Bader charges (6 atoms, 1,152 k-points, spin-polarised): 1.8 min on 4 vCPUs (Intel Xeon)."]}}